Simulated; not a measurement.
{"formula": "Ba2YCu3O7", "space_group": "Pmmm", "property": "a calculation that gave no result", "of": "relaxed structure and ground state", "method": {"name": "HSEsol", "program": "dft", "in_general": "The crystal is relaxed with density functional theory in a plane-wave PAW code, using HSEsol, a hybrid of PBEsol with a quarter of exact exchange at short range, with spin. DFT starts from a learned potential's guess (PET-MAD or PET-OMat) where that lies near the starting structure, and from the starting structure too where the guess goes far. A few collinear magnetic orders are tried wherever a moment survives, and the relaxation keeps the starting symmetry unless such an order lowers it. All this is at 0 K, for perfectly ordered crystals, without zero-point energy, spin–orbit coupling, a Hubbard U or long-range dispersion forces. Here r²SCAN relaxes each crystal first and searches its magnetic orders. HSEsol then relaxes it again on a coarser k-mesh, and its energy is corrected to the usual mesh by the change that r²SCAN shows between the two. In HSE06, where we tested it, that leaves an error of about 2 meV per atom in an insulator, and up to 20 in a metal. Where both functionals give a crystal no moments and a gap of over 0.15 eV, and r²SCAN shows that the coarser mesh displaces its structure, that is corrected in the same way."}, "notes": ["Its times may leave out other runs that it had begun."], "structure": {"relaxed_in": null, "starting_structure": "a measured one from the Crystallography Open Database", "before_relaxation": {"space_group": "Pmmm", "cell": {"a": 3.814, "b": 3.881, "c": 11.639}, "sites": [["Ba", "2q", 0, 0, 0.3173], ["Y", "1a", 0, 0, 0], ["Cu", "1h", 0.5, 0.5, 0.5], ["Cu", "2t", 0.5, 0.5, 0.1455], ["O", "1d", 0.5, 0, 0.5], ["O", "2r", 0, 0.5, 0.1225], ["O", "2s", 0.5, 0, 0.123], ["O", "2t", 0.5, 0.5, 0.3412]]}}, "notes_on_the_results": {"notes": ["It was stopped before it finished."]}, "run_times": {"this_calculation": ["r²SCAN single point, 8 runs (13 atoms): from 13 s (120 k-points, light settings) to 40 s (120 k-points, spin-polarised, light settings) on 4 vCPUs, summing to 3.2 min.", "r²SCAN single point, 10 runs (spin-polarised): from 8 s (26 atoms, 64 k-points, light settings) to 1.7 min (13 atoms, 486 k-points) on 16 vCPUs, summing to 4.6 min.", "r²SCAN relaxation, 3 runs (5 steps): from 21 s (13 atoms, 486 k-points) to 38 s (13 atoms, 240 k-points, spin-polarised) on 16 vCPUs, summing to 80 s.", "r²SCAN+U single point, 10 runs: from 13 s (13 atoms, 120 k-points, spin-polarised, light settings) to 34 s (26 atoms, 25 k-points, spin-polarised, light settings) on 4 vCPUs, summing to 4.1 min.", "r²SCAN+U single point, 16 runs (spin-polarised): from 9 s (26 atoms, 60 k-points, light settings) to 44 s (26 atoms, 243 k-points) on 16 vCPUs, summing to 5.0 min.", "r²SCAN+U search for the lowest filling of the orbitals, 2 runs (spin-polarised, light settings): 15 s (26 atoms, 9 k-points) and 2.6 min (13 atoms, 18 k-points) on 4 vCPUs (Intel Xeon).", "HSEsol single point, 4 runs (26 atoms, 64 k-points, spin-polarised): 9.1 to 18 min each on 32 vCPUs (AMD EPYC), summing to 55 min.", "HSEsol single point, 2 runs (13 atoms, 128 k-points): 77 to 81 s each on 16 vCPUs (AMD EPYC).", "PBEsol+U single point (26 atoms, 9 k-points, spin-polarised): 26 s on 4 vCPUs (Intel Xeon).", "PBEsol+U search for the lowest filling of the orbitals, 2 runs (26 atoms, 9 k-points, spin-polarised, light settings): 58 s to 2.7 min each on 4 vCPUs (Intel Xeon).", "PBEsol+U single point, 3 runs (26 atoms, 9 k-points, spin-polarised): 26 to 30 s each on 4 vCPUs (Intel Xeon), summing to 85 s.", "HSEsol relaxation, unfinished, 2 runs (26 atoms, 64 k-points, spin-polarised): 10 h each on 32 vCPUs (Intel Xeon).", "Together these used 674 vCPU-hours."]}}